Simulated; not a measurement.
{"formula": "MgNiGeO4", "space_group": "Imma", "property": "band gap", "method": {"name": "HSE06, without phonons or spin–orbit coupling", "program": "dft", "known_error": "In our tests on 44 magnetic insulators of 3d metals, HSE06 missed the measured gap, mostly an edge of absorption, by 0.7 eV on average, and was usually too wide."}, "notes": ["Whether the gap is direct is judged in the zone of the magnetic cell, which is twice as large as the crystal's primitive cell and folds its bands.", "Excitations within a partly filled d shell can absorb light far below this gap.", "The remaining notes are on the crystal's structure and ground state.", "r²SCAN+U can choose the wrong magnetic order, or give one to a crystal that really has none."], "values": {"band_gap_eV": 3.62, "gap_type": "direct", "least_direct_gap_eV": 3.62, "sizes_of_the_largest_moments_within_atomic_spheres_μB": {"Ni": 1.7}}, "structure": {"cell": {"a": 5.875, "b": 5.848, "c": 8.395}, "sites": [["Mg", "4e", 0, 0.25, 0.6369], ["Ni", "4c", 0.25, 0.25, 0.25], ["Ge", "4a", 0, 0, 0], ["O", "8h", 0, 0.0118, 0.2198], ["O", "8i", 0.2218, 0.25, 0.0016]], "relaxed_in": "r²SCAN+U (U = 2.4 eV on Ni)", "starting_structure": "a guess, made by putting other elements into a known structure and scaling its cell"}, "ground_state": {"method": "r²SCAN+U", "program": "dft", "energy_above_hull_meV_per_atom": 43, "band_gap_eV": 2.56, "magnetic_order": "antiferromagnetic"}, "notes_on_the_results": {"notes": ["The remaining notes are on the crystal's structure and ground state.", "The crystal lies 43 meV per atom above another structure of this formula, one from Alexandria in space group Imma too but with its atoms arranged differently."]}, "run_times": {"this_property": ["HSE06 single point with band energies (28 atoms, 24 k-points, bands at 2 k-points, spin-polarised): 36 s on 16 vCPUs (AMD EPYC)."]}}